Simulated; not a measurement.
{"formula": "NaGaSi2O6", "space_group": "C2/c", "property": "large polarons", "method": {"name": "r²SCAN, by Fröhlich's model and Feynman's solution of it, from the band masses, the Born charges and the vibrations at Γ", "program": "dft", "known_error": "In our tests on six simple semiconductors and halides, the electrons' coupling lay within 20% of the value that follows from measurements in five (listed by Devreese, arXiv:cond-mat/0004497) and was half of it in CuCl (whose measured phonon we took from memory), and holes, edges of d or f bands and compounds of Pb, Bi or Po weren't tested."}, "notes": ["Masses are in electron masses, at the polar phonons' energy from each band edge, and α is the Fröhlich coupling. The model leaves out short-range forces, which can trap a carrier whatever its α.", "Here k is in the reciprocal vectors of the cell that is given.", "The remaining notes are on the crystal's structure and ground state.", "The gap in r²SCAN is typically 20 to 30% too narrow, by our tests."], "values": {"electron_frohlich_coupling": 1.93, "electron_polaron_binding_meV": 155, "electron_polaron_mass_m_e": 0.64, "hole_frohlich_coupling": 5.67, "hole_polaron_binding_meV": null, "hole_polaron_mass_m_e": null, "mean_longitudinal_polar_phonon_meV": 78}, "structure": {"cell": {"a": 9.566, "b": 8.696, "c": 5.277, "beta": 107.73}, "sites": [["Na", "4e", 0, 0.2001, 0.25], ["Ga", "4e", 0, 0.5976, 0.25], ["Si", "8f", 0.2087, 0.0913, 0.7668], ["O", "8f", 0.1121, 0.4215, 0.1341], ["O", "8f", 0.1408, 0.2592, 0.6965], ["O", "8f", 0.1472, 0.0098, 0.9914]], "relaxed_in": "r²SCAN", "starting_structure": "a measured one from the Crystallography Open Database"}, "ground_state": {"method": "r²SCAN", "program": "dft", "energy_above_hull_meV_per_atom": 0, "magnetic_order": "none"}, "notes_on_the_results": {"notes": ["ε∞ is 2.89 and ε₀ is 7.54, and 1/ε∞ − 1/ε₀, as a mean over directions, is 0.214. The longitudinal polar modes that screen most lie between 37 and 142 meV. One mean stands for them only roughly.", "Electrons, at Γ: the conductivity mass is 0.44, and α uses ⟨√m⟩² = 0.43. Summed over the polar modes, α is 1.93, and with a mean phonon of 78 meV the length √(ħ/2mω) is 10.6 Å. The polaron is bound by 155 meV, and its mass is 0.64.", "Holes, at a point near k = (0, 0.51, 0): the conductivity mass is 4.2, and α uses ⟨√m⟩² = 3.8. Summed over the polar modes, α is 5.67, and with a mean phonon of 78 meV the length √(ħ/2mω) is 3.6 Å. The polaron is bound by 490 meV, and its mass is 28. With the band's anisotropy, the coupling adds to the polaron's mass, to first order, as α = 6.36 would in a round band. By direction and band, the masses run from about 2.3 to 10 or more, so one mass stands for them only roughly. The polaron's binding and mass count as no value, since so strongly coupled a carrier may well trap itself and hop, which a large polaron's model doesn't describe.", "Each band within 0.12 eV of an edge is calculated out to 0.4 Å⁻¹ from it, and interpolated smoothly between the calculated directions. The conductivity mass is from the carriers' mean squared speed in those bands, by Boltzmann's weights. Their kT is set to two fifths of the phonons' energy, so that a parabolic band's current would be carried at that energy.", "For the coupling and the range of masses, a band is taken as a parabola in each direction, which understates α and the polaron's mass where it flattens further out. Where it doesn't reach the phonons' energy, the parabola is fitted where it comes nearest to that, and is rough. In the coupling, a split-off band counts by its Boltzmann factor at 300 K, or is left out if it's over 0.04 eV away and flat in some direction. A polaron's mass is the conductivity mass times the factor that Feynman's whole solution gives for the ellipsoid that best fits its band."]}, "run_times": {"this_property": ["r²SCAN DFPT Γ-point phonons, permittivity and Born charges with their ground state (20 atoms, 45 k-points, further k-points of its own for the field's response): 1.9 min on 4 vCPUs (Intel Xeon 6975P-C).", "r²SCAN single point with band energies, 2 runs (20 atoms, 45 k-points): 8 s (bands at 105 k-points) and 8 s (bands at 196 k-points) on 16 vCPUs (AMD EPYC).", "r²SCAN single point with band energies (20 atoms, 45 k-points, bands at 10 k-points): 11 s on 4 vCPUs (AMD EPYC).", "Together these used 12 vCPU-minutes."]}}